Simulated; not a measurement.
{"step": "COOH* → CO2* + H*", "face": "γ-TiAl(110)", "about": "Part of a network of reactions for the thermal atomic layer deposition of TiAl on itself. The slab was cut from the crystal at rev-vdW-DF2's lattice (a = 2.808, c = 4.064 Å), and is 8.4 Å thick, with its lowest 57% of atoms held and Al outermost. Its indices are those of the usual four-atom cell, whose a is √2 times that one. In rev-vdW-DF2 it had the lowest surface energy, by only 1 to 3%, of 8 endings of 5 low-index faces that aren't polar, each in its smallest cell, at chemical potentials midway between those of the film's equilibria with its two neighbouring solids. In rev-vdW-DF2's tests of this slab with Cl, CO and an adatom, a finer k-mesh than the energies' moved an energy of adsorption by up to 0.02 eV (1.3%), a wider cell (where the site was the same) by 0.02 eV (1.4%), and more held layers by 0.09 eV (6.0%), where the percentages are of those energies' mean size. The film is taken to be this form of the crystal, though it may grow in another, or be amorphous. The clean slab has no moment in rev-vdW-DF2, but r²SCAN+rVV10 has a magnetic state that is 5 meV an atom lower, which isn't used.", "method": "Plane-wave PAW DFT in our DFT code. rev-vdW-DF2 made the structures and vibrations, from starts that learned potentials proposed, and r²SCAN+rVV10, optB88-vdW and RPBE are single points on those structures. optB88-vdW is close kin to rev-vdW-DF2, so their agreement shows little, and RPBE has no dispersion, so it binds large fragments too weakly. A star marks what is adsorbed. Each fragment is alone in its cell on a clean face, where a film that grows is crowded and rough. Energies are electronic, with no zero-point energy unless they say so. The slab is Al48Ti36, with its lowest 48 atoms held, in a cell of 1.37 nm² by 25 Å, with a dipole correction. Its k-mesh is 2×2 shifted for structures and 3×3 for energies, which are extrapolated from a Gaussian smearing of 0.2 eV. Each energy had a search for lower electronic states. rev-vdW-DF2's also tested for a magnet, and the other methods have spin only where it found one. Wavenumbers are with the slab held still, so by the reduced mass the stretch of a bond to one of its atoms is too low, by up to about half where that atom is much the lighter. Reactants and products are each at their lowest found, and apart, from runs that aren't among those timed here. Atoms count as bonded within 1.22 times the sum of their covalent radii plus 0.1 Å, and hollows of different stacking aren't told apart.", "search": "The learned potential PET-MAD began 18 scans and 40 guesses with the bonds half made, and refined the lowest, which it also tried at 24 other places. Another learned potential climbed from 32 copies of the lowest tops. DFT tried 3 of the lowest paths, and a lower one may exist. Moves between sites and conformers are taken to be faster than the step. One calculator jumped between all these structures, which is the likely cause of any warning on its trajectory's energy.", "known_errors": ["Against 15 barriers of small molecules on Ru, Rh, Ir and NiAl, derived from measurements (three are those of functionals that match molecular beams, one of them RPBE), the mean absolute error was 0.41 eV (46% of the mean size) in rev-vdW-DF2, 0.50 (55%) in r²SCAN+rVV10, 0.35 (39%) in optB88-vdW and 0.16 (18%) in RPBE. On average rev-vdW-DF2 put the 7 from the gas 0.56 eV (77%) too low, the 5 splittings on the surface 0.29 eV (31%) too low and the 3 recombinations 0.28 eV (22%) too high. In rev-vdW-DF2, 29 differences between them of over 0.2 eV (0.87 on average) were 58% off, and 86% had the right sign. So rev-vdW-DF2 missed our pass mark (0.2 eV and 25%, with differences under 50% off and 85% right in sign). RPBE met it. Trends between faces are barely tested. No measured case had a halogen, a precursor or a large ligand, or was on Mo or a silicide.", "A random 162 steps were searched again on PET-MAD alone, about three times as hard and from another seed. In rev-vdW-DF2 its top was over 0.1 eV lower (about 14% of a typical barrier) in 24, and that much higher in 11. Only 10 of the lower ones were converged saddles that lead to the products, and those were at most 0.5 eV lower.", "As a test of the program alone, VASP made r²SCAN+rVV10 single points on the same structures for 1099 steps of smaller fragments without spin. Its barriers differed from our DFT code's by a mean 0.004 eV (0.6% of their mean size), and by at most 0.03."], "outcome": "The top is a saddle that was converged on DFT's forces, with a negative curvature along its mode. DFT relaxations from its two sides gave the structures before and after it. Those could stop at 0.05 eV/Å, so either may be a shelf and no true minimum.", "top_above_the_reactants_eV": {"rev-vdW-DF2": 0.63, "r²SCAN+rVV10": 0.76, "optB88-vdW": 0.62, "RPBE": 0.82, "range": "0.20 eV, 28% of their mean size (0.14 eV without RPBE)"}, "reaction_energy_eV": {"rev-vdW-DF2": -1.04, "r²SCAN+rVV10": -1.06, "optB88-vdW": -1.09, "RPBE": -0.95, "range": "0.14 eV, 14% of their mean size (0.05 eV without RPBE)", "signs": "agree"}, "rates": {"about": "By transition-state theory, at kT/h over the highest in free energy of the top and the two sides, with no tunnelling, diffusion or count of equivalent paths. Where two fragments meet, a constant is per site, and is to be multiplied by both coverages. The adsorbate's atoms vibrate harmonically on a rigid slab, with imaginary modes and those under 50 cm⁻¹ raised to that, which understates the entropy of what is loosely bound.", "°C": [200, 300, 400], "forward": {"rev-vdW-DF2_zero_point_change_to_the_top_eV": -0.19, "rev-vdW-DF2_prefactor_over_the_top_at_300_°C_per_s": "6.5e+12", "log10_rate_constant_per_s": {"rev-vdW-DF2": [8.1, 9.0, 9.6], "r²SCAN+rVV10": [6.7, 7.8, 8.6], "optB88-vdW": [8.2, 9.0, 9.6], "RPBE": [6.0, 7.3, 8.1], "range": [2.2, 1.7, 1.5], "range_without_RPBE": [1.5, 1.2, 1.0]}}, "backward": {"rev-vdW-DF2_zero_point_change_to_the_top_eV": -0.08, "rev-vdW-DF2_prefactor_over_the_top_at_300_°C_per_s": "8.5e+12", "log10_rate_constant_per_s": {"rev-vdW-DF2": [-4.0, -1.0, 1.1], "r²SCAN+rVV10": [-5.7, -2.4, 0.0], "optB88-vdW": [-4.4, -1.4, 0.8], "RPBE": [-5.1, -1.9, 0.4], "range": [1.7, 1.4, 1.1], "range_without_RPBE": [1.7, 1.4, 1.1]}}}, "in_rev-vdW-DF2": {"apart": {"COOH*": "O to 1 Al and 1 Ti; C to 1 Al and 2 Ti; O to 1 Al", "H*": "H to 1 Al and 2 Ti", "CO2*": "O to 1 Al; C to 1 Al and 2 Ti; O to 1 Al and 1 Ti"}, "along_the_path": {"before": {"eV_against_the_top_on_the_structures_mesh": -0.58, "parting_O3–H4_Å": 0.99, "bonded": "O to 1 Al and 2 Ti; C to 2 Al and 1 Ti"}, "top": {"eV_against_the_top_on_the_structures_mesh": 0.0, "parting_O3–H4_Å": 1.26, "bonded": "O to 1 Al and 2 Ti; C to 2 Al and 1 Ti; O to 1 Al"}, "after": {"eV_against_the_top_on_the_structures_mesh": -1.22, "parting_O3–H4_Å": 2.31, "bonded": "O to 1 Al and 2 Ti; C to 2 Al and 1 Ti; O to 1 Al; H to 1 Al and 2 Ti"}}, "at_the_top": {"bonds_to_the_slab_Å": {"O1–Al(s)": [1.91], "O1–Ti(s)": [2.19, 2.2], "C2–Al(s)": [1.95, 2.42], "C2–Ti(s)": [2.22], "O3–Al(s)": [2.06]}, "own_bonds_Å": {"O1–C2": 1.41, "C2–O3": 1.41, "O3–H4": 1.26}, "bader_charge_e": -2.56, "bader_charges_e": {"O1": -1.36, "C2": -0.01, "O3": -1.14, "H4": -0.04}, "work_function_eV": {"clean": 4.29, "with_it": 4.29}, "d_band_centre_of_the_bonded_atoms_when_clean_eV": 1.13, "largest_move_of_a_slab_atom_Å": 0.5, "wavenumbers_cm-1": "1373i 192 244 272 307 354 413 568 763 921 974 1148", "structure_Å": "O1 0.00 0.00 0.38; C2 1.19 0.72 0.61; O3 1.05 1.92 1.33; H4 0.20 2.56 0.66; Ti(s) 0.34 -1.43 -1.26; Ti(s) 0.32 1.31 -1.34; Al(s) -1.90 -0.01 0.17; Al(s) 2.89 -0.12 0.18; Al(s) 2.48 2.69 0.07"}}, "run_times": ["a search for a fragment's poses with the learned potential PET-MAD (88 atoms): 432 s on 16 vCPUs (AMD EPYC).", "a search for a step's saddles with the learned potential PET-MAD (88 atoms): 1,216 s on 16 vCPUs (AMD EPYC).", "rev-vdW-DF2 search for a saddle and its ends in our DFT code, with the learned potential PET-MAD choosing the steps (88 atoms): 948 s on 16 vCPUs (Intel Xeon).", "rev-vdW-DF2 relaxation of a slab in our DFT code (84 atoms): 24 s on 16 vCPUs (AMD EPYC).", "rev-vdW-DF2 single point on a slab in our DFT code, with a search for lower electronic states, 3 runs (84 to 88 atoms): 22 to 377 s each on 16 vCPUs (AMD EPYC).", "r²SCAN+rVV10 single point on a slab in our DFT code, with a search for lower electronic states, 2 runs (84 to 88 atoms): 85 to 144 s each on 16 vCPUs (AMD EPYC).", "optB88-vdW single point on a slab in our DFT code, with a search for lower electronic states, 2 runs (84 to 88 atoms): 35 to 71 s each on 16 vCPUs (AMD EPYC, Intel Xeon).", "RPBE single point on a slab in our DFT code, with a search for lower electronic states, 2 runs (84 to 88 atoms): 26 to 39 s each on 16 vCPUs (AMD EPYC).", "searches for saddles and their ends with a learned potential, and not DFT (88 atoms): 6 s on one shared H100.", "rev-vdW-DF2 force constants of an adsorbate by finite differences in our DFT code (88 atoms): 909 s on 16 vCPUs (Intel Xeon)."]}